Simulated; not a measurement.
{"fragment": "MoBr", "formula": "MoBr", "covered_by": "Si*, 20 in the cell, or 14.8 a nm²", "face": "Mo₃Si(110)", "about": "Part of a network of reactions for the thermal atomic layer deposition of Mo3Si on itself. The slab was cut from the crystal at rev-vdW-DF2's lattice (a = 4.891 Å), and is 6.7 Å thick, with its lowest 44% of atoms held and Si outermost. In rev-vdW-DF2 it had the lowest surface energy of 15 endings of 5 low-index faces that aren't polar, each in its smallest cell, at chemical potentials midway between those of the film's equilibria with its two neighbouring solids. In rev-vdW-DF2's tests of this slab with Cl, CO and an adatom, a finer k-mesh than the energies' moved an energy of adsorption by up to 0.008 eV (0.5%), a wider cell (where the site was the same) by 0.005 eV (0.3%), and more held layers by 0.05 eV (3.1%), where the percentages are of those energies' mean size.", "method": "Plane-wave PAW DFT in our DFT code. rev-vdW-DF2 made the structures and vibrations, from starts that learned potentials proposed, and r²SCAN+rVV10, optB88-vdW and RPBE are single points on those structures. optB88-vdW is close kin to rev-vdW-DF2, so their agreement shows little. RPBE has no dispersion, so it binds large fragments too weakly, to the slab and to each other. A star marks what is adsorbed. Energies are electronic, with no zero-point energy unless they say so. PET-MAD ran with D3 dispersion. The slab is Mo48Si24, with its lowest 32 atoms held, in a cell of 1.35 nm² by 25 Å, with a dipole correction. Its k-mesh is 2×2 shifted for structures and 3×3 shifted for energies, which are extrapolated from a Gaussian smearing of 0.2 eV. Each energy had a search for lower electronic states. rev-vdW-DF2's also tested for a magnet, and the other methods have spin only where it found one. In a bond or a structure the slab's atoms are marked (s) and the layer's (l), and z is from the slab's highest atom under the layer alone. Atoms count as bonded within 1.22 times the sum of their covalent radii plus 0.1 Å, and hollows of different stacking aren't told apart. Wavenumbers are with the slab held still, so by the reduced mass the stretch of a bond to one of its atoms is too low, by up to about half where that atom is much the lighter. The layer is held still too, so the stretch of a heavy atom's bond to one of its light atoms can be several times too low. The layer serves as the surface. Its atoms stay near their places in the lowest arrangement found in which all touch the slab, and none of the slab's moves by over about 1.8 Å. Each energy is taken against that layer alone. Whatever the equation names is added to the whole layer. Whether such a layer would form, or last at a process's temperature, isn't tested here.", "the_layer_alone_in_rev-vdW-DF2": {"copies_by_their_bonds": {"Si to 3 Mo and 2 Si": 8, "Si to 2 Mo and 1 Si": 4, "Si to 1 Mo and 1 Si": 4, "Si to 2 Mo and 2 Si": 2, "Si to 1 Mo": 2}, "contacts_of_bonding_length_between_copies": {"Si–Si": 27}}, "known_errors": ["Against 9 binding energies of H, O and small molecules on Ru, Rh and Ir, derived from measurements, the mean absolute error was 0.33 eV (29% of the mean size) in rev-vdW-DF2, 0.49 (43%) in r²SCAN+rVV10, 0.33 (29%) in optB88-vdW and 0.29 (25%) in RPBE. In rev-vdW-DF2, all of them were too strong. RPBE's error is mostly that of NH₃ and two alkanes, which it binds too weakly or not at all. In rev-vdW-DF2, 7 differences between them of over 0.2 eV (0.61 on average) were 25% off, and 100% had the right sign. So rev-vdW-DF2 missed our pass mark (0.2 eV and 25%, with differences under 50% off and 85% right in sign). Trends between faces are barely tested. No measured case had a halogen, a precursor or a large ligand, or was on Mo or a compound.", "In all 26 whole reactions that were checked against tabulated enthalpies (of metal halides, carbonyls and RuO₄), all four methods put the way from the gaseous precursor to the film too far uphill, by a mean 1.6 to 1.9 eV a molecule (47% to 57% of the mean size). Their spread doesn't show this error, and how it's shared among the steps is unknown.", "That check is of clean faces. Among spectators only two values were checked, water's binding among O on Ru and CO's barrier to burning among O on Rh (with 0.44 of a layer, against the measured 0.5), and the mean absolute error was 0.18 eV (20% of the mean size) in rev-vdW-DF2, 0.33 (37%) in r²SCAN+rVV10, 0.18 (21%) in optB88-vdW and 0.27 (30%) in RPBE. These are too few for a pass.", "A lower arrangement may exist. A fragment that is no step's reactant has seldom had such a start.", "Of 161 random states and tops on covered faces, a search twice as long from another seed found one lower by over 0.1 eV for 29 (18%), by 1.12 eV at most, and only a higher one for 25. It found one for 1 of the 2 that had none.", "In 14 random cases with no spin in the narrower cells, VASP's r²SCAN+rVV10 gave the saddles' heights over their two ends within 0.008 eV of this program's on average (1.0% of their mean size), and 0.04 eV at worst."], "search": "The learned potential PET-MAD relaxed 40 starts, and then 16 changes to the lowest. Another learned potential relaxed the lowest again, with more starts. DFT relaxed 4 of the proposed structures.", "reaction": "Mo(solid) + HBr(g) → MoBr* + 0.5 H2(g)", "its_energy_eV": {"covered": {"rev-vdW-DF2": -1.36, "r²SCAN+rVV10": -1.62, "optB88-vdW": -1.35, "RPBE": -1.15, "range": "0.47 eV, 34% of their mean size (0.27 eV without RPBE)", "signs": "agree"}, "clean": {"rev-vdW-DF2": -0.91, "r²SCAN+rVV10": -0.95, "optB88-vdW": -0.99, "RPBE": -0.76}}, "rise_from_the_clean_face_eV": {"rev-vdW-DF2": -0.44, "r²SCAN+rVV10": -0.67, "optB88-vdW": -0.37, "RPBE": -0.4, "range": "0.30 eV, 64% of their mean size (0.30 eV without RPBE)", "signs": "agree"}, "in_rev-vdW-DF2": {"bonded": "Mo to 1 Mo and 6 Si", "bonded_on_the_clean_face": "Mo to 3 Mo and 3 Si", "bonds_to_the_slab_Å": {"Mo1–Si(l)": [2.4, 2.43, 2.51, 2.54, 2.62], "Mo1–Si(s)": [2.61], "Mo1–Mo(s)": [3.27]}, "own_bonds_Å": {"Mo1–Br2": 2.45}, "bader_charge_e": -0.07, "bader_charges_e": {"Mo1": 0.4, "Br2": -0.47}, "work_function_eV": {"the_layer_alone": 4.7, "with_it": 4.98}, "wavenumbers_cm-1": "27 38 130 185 217 280", "structure_Å": "Mo1 0.00 0.00 2.23; Br2 0.23 0.48 4.62; Mo(s) -1.61 -0.04 -0.61; Si(s) 0.67 -1.09 -0.04; Si(l) 1.84 0.88 0.77; Si(l) -1.28 -1.95 1.53; Si(l) -2.49 0.29 1.81; Si(l) 1.88 -1.82 2.05; Si(l) -0.61 1.87 0.86"}, "doubts": ["Some of these results are doubtful; see the notes after them."], "notes_on_the_results": {"doubts": ["MoBr* moves distant atoms of the slab or the layer by up to 0.5 Å, so its energy may include a change of the face itself."]}, "run_times": ["a search for a fragment's layers with the learned potential PET-MAD (104 atoms): 2,033 s on 16 vCPUs (AMD EPYC).", "anneals by molecular dynamics, and relaxations with a learned potential, and not DFT (92 atoms): 119 s on one shared H100.", "relaxations with a learned potential, and not DFT, 2 runs (92 to 94 atoms): 2 to 12 s each on one shared H100.", "rev-vdW-DF2 relaxation of a slab in our DFT code, 9 runs (92 to 94 atoms): 82 to 492 s each on 16 vCPUs (AMD EPYC, Intel Xeon).", "rev-vdW-DF2 single point on a slab in our DFT code, with a search for lower electronic states, 4 runs (92 to 94 atoms): 17 to 721 s each on 16 vCPUs (AMD EPYC, Intel Xeon).", "a search for a fragment's poses with the learned potential PET-MAD (94 atoms): 287 s on 16 vCPUs (AMD EPYC).", "r²SCAN+rVV10 single point on a slab in our DFT code, with a search for lower electronic states, 2 runs (92 to 94 atoms): 210 to 249 s each on 16 vCPUs (Intel Xeon).", "optB88-vdW single point on a slab in our DFT code, with a search for lower electronic states, 2 runs (92 to 94 atoms): 65 to 67 s each on 16 vCPUs (AMD EPYC).", "RPBE single point on a slab in our DFT code, with a search for lower electronic states, 2 runs (92 to 94 atoms): 85 to 129 s each on 16 vCPUs (Intel Xeon).", "rev-vdW-DF2 force constants of an adsorbate by finite differences in our DFT code (94 atoms): 241 s on 16 vCPUs (Intel Xeon)."]}